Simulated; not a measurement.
{"formula": "Ca3AlSb3", "space_group": "Pnma", "property": "lattice thermal conductivity", "of": {"temperature_K": 600}, "method": {"name": "the phonons' Boltzmann equation with three-phonon, four-phonon and isotope scattering, and wave-like tunnelling between branches, on forces from r²SCAN+rVV10", "program": "The DFT code, phono3py 4.13 and FourPhonon 1.3, with our own scripts for the force constants", "known_error": "In our test of r²SCAN near 300 K on 44 crystals that are bonded in three dimensions, it lay typically 13% above single crystals' measured values and 50% above polycrystals', and one in ten was off by a factor of 2."}, "notes": ["The crystal is taken as perfectly ordered, and any mixing of its elements on one kind of site, as in a solid solution, would usually lower the conductivity, and greatly if their masses differ widely.", "The conductivity is a mean over directions, for the perfect lattice as it is at 0 K, whether or not that survives to this temperature.", "The force constants were fitted to the forces in 50 randomly displaced supercells, with Born charges found by perturbation theory with r²SCAN.", "The strongest bonds set the cubic forces' share, which says little of a loosely held atom.", "The carriers' medians are weighted by the heat that each mode carries, and that of the free path needn't be the product of the other two. These medians follow whichever modes still carry the heat, so more scattering can raise them.", "The carriers' speed along a direction is only its part that way, and the figures that name no direction are of the mean.", "Branches are counted from the lowest at each wavevector.", "The phonons' mesh has 195 wavevectors, and a listed mode's share of the heat is that of all its equivalent wavevectors together. The modes nearest Γ also stand for the longer waves that the mesh misses, so their shares, and those of the lowest frequencies, depend on the mesh.", "Tunnelling between branches is in the conductivity, and is left out of the shares of the heat and of the medians.", "An element's sites are numbered in the order in which the structure lists them.", "Wavevectors q are in the reciprocal axes of the conventional cell.", "The values leave out spin–orbit coupling.", "The remaining notes are on the crystal's structure and ground state.", "Without spin–orbit coupling, a narrow gap in r²SCAN+rVV10 of a compound of Sb, Te, Hg or Tl can be too wide as well as too narrow.", "With spin–orbit coupling a gap in r²SCAN+rVV10 is usually too narrow, so it needn't be nearer the real one than the gap without."], "caution": "The crystal's structure or ground state is in some doubt; see the notes after the results.", "values": {"conductivity_W_per_m_K": 1.0, "conductivity_by_axis_W_per_m_K": {"a": 0.96, "b": 1.4, "c": 0.65}, "isotopically_pure_conductivity_W_per_m_K": 1.0, "conductivity_in_100_nm_grains_W_per_m_K": 0.86, "conductivity_by_axis_within_one_100_nm_grain_W_per_m_K": {"a": 0.81, "b": 1.2, "c": 0.56}, "frequency_below_which_heat_is_carried_in_100_nm_grains_cm-1": {"50%": 45, "90%": 94}, "percent_of_heat_by_the_lowest_three_branches_in_100_nm_grains": 52, "lattice_thermal_diffusivity_mm2_per_s": 0.72, "isochoric_heat_capacity_MJ_per_m3_K": 1.4, "heat_carriers": {"median_free_path_nm": 14, "median_speed_km_per_s": 2.2, "median_lifetime_ps": 6.4, "percent_of_heat_capacity_that_carries_half_the_heat": 0.91}, "heat_carriers_along_the_best_direction": {"median_speed_km_per_s": 1.6, "median_lifetime_ps": 5.3, "percent_of_heat_capacity_that_carries_half_the_heat": 0.89}, "heat_carriers_along_the_worst_direction": {"median_speed_km_per_s": 1.7, "median_lifetime_ps": 7.5, "percent_of_heat_capacity_that_carries_half_the_heat": 0.26}, "frequency_below_which_heat_is_carried_cm-1": {"50%": 41, "90%": 88}, "percent_of_heat_by_frequency_cm-1": {"0 to 20": 10, "20 to 40": 38, "40 to 60": 28, "60 to 80": 11, "80 to 100": 6, "100 to 120": 2, "over 120": 5}, "percent_of_heat_by_branch": {"1": 20, "2": 17, "3": 22, "4": 5, "5": 7, "6": 2, "7 to 84": 28}, "modes_that_carry_the_most_heat": [{"branch": 3, "at": "q = (0, 1/13, 0)", "equivalent_wavevectors": 2, "frequency_cm-1": 26, "speed_km_per_s": 4.5, "lifetime_ps": 28, "percent_of_heat": 5.9}, {"branch": 3, "at": "q = (1/5, 0, 0)", "equivalent_wavevectors": 2, "frequency_cm-1": 22, "speed_km_per_s": 4.1, "lifetime_ps": 23, "percent_of_heat": 3.5}, {"branch": 5, "at": "q = (1/5, 1/13, 1/3)", "equivalent_wavevectors": 8, "frequency_cm-1": 45, "speed_km_per_s": 3.5, "lifetime_ps": 6.5, "percent_of_heat": 3.0}, {"branch": 3, "at": "q = (1/5, 1/13, 0)", "equivalent_wavevectors": 4, "frequency_cm-1": 35, "speed_km_per_s": 4.3, "lifetime_ps": 8.5, "percent_of_heat": 2.9}, {"branch": 1, "at": "q = (1/5, 1/13, 0)", "equivalent_wavevectors": 4, "frequency_cm-1": 18, "speed_km_per_s": 2.3, "lifetime_ps": 27, "percent_of_heat": 2.6}, {"branch": 3, "at": "q = (0, 0, 1/3)", "equivalent_wavevectors": 2, "frequency_cm-1": 31, "speed_km_per_s": 3.7, "lifetime_ps": 9.6, "percent_of_heat": 2.1}, {"branch": 2, "at": "q = (1/5, 1/13, 1/3)", "equivalent_wavevectors": 8, "frequency_cm-1": 27, "speed_km_per_s": 2.3, "lifetime_ps": 8.7, "percent_of_heat": 1.8}, {"branch": 1, "at": "q = (1/5, 1/13, 1/3)", "equivalent_wavevectors": 8, "frequency_cm-1": 26, "speed_km_per_s": 2.3, "lifetime_ps": 8.1, "percent_of_heat": 1.7}], "heat_capacity_weighted_anharmonic_linewidth_percent_of_frequency": 3.7, "cubic_forces_at_classical_thermal_displacements_percent_of_harmonic": 29, "four_phonon_percent_of_heat_carrying_phonons_scattering": 10, "tunnelling_percent_of_conductivity": 19}, "structure": {"cell": {"a": 12.851, "b": 4.486, "c": 14.225}, "sites": [["Ca", "4c", 0.0597, 0.25, 0.111], ["Ca", "4c", 0.2723, 0.25, 0.2797], ["Ca", "4c", 0.3492, 0.25, 0.9956], ["Al", "4c", 0.0667, 0.25, 0.7029], ["Sb", "4c", 0.0402, 0.25, 0.3509], ["Sb", "4c", 0.1128, 0.25, 0.8898], ["Sb", "4c", 0.2556, 0.25, 0.6194]], "relaxed_in": "r²SCAN+rVV10", "starting_structure": "a calculated one from the Materials Project"}, "ground_state": {"method": "r²SCAN+rVV10", "program": "dft", "energy_above_hull_meV_per_atom": 0, "magnetic_order": "none"}, "notes_on_the_results": {"notes": ["The conductivity would be 9% higher without four-phonon scattering, and unchanged in the relaxation-time approximation.", "Our own correction for the longest sound waves, which phono3py's mesh samples poorly, gives 11% of the conductivity.", "The grains' walls are taken to scatter every phonon. The conductivity in grains includes 0.19 W/(m K) of tunnelling, which was calculated again with the walls' scattering added to the modes' widths. The values by axis within one grain include tunnelling.", "Tunnelling isn't calculated again for the mean values without four-phonon scattering and with one isotope of each element, but is held at 0.19 W/(m K).", "By the fitted force constants, the lowest optical mode at Γ is 44 cm⁻¹, moving the atoms mostly along b, with 76% of its kinetic energy on Sb (39% on Sb2 and 23% on Sb3) and 21% on Ca; and the lowest mode of the waves that double the cell, at q = (0, 0, 1/2), is 29 cm⁻¹, moving the atoms mostly along b, with 73% of its kinetic energy on Sb (28% on Sb2 and 24% on Sb3) and 23% on Ca. Under 40 cm⁻¹ the fit can be off by tens of cm⁻¹, and can hide a weak instability. A mode can be low because its atoms are heavy, so these shares needn't show which atom is held most loosely.", "A separate calculation of its harmonic spectrum, by frozen waves, found no imaginary mode at its own wavevectors.", "The remaining notes are on the crystal's structure and ground state.", "The ground state's band edges weren't searched for again with spin–orbit coupling, so its gap with that may be too wide."]}, "run_times": {"this_property": ["Drawing of randomly displaced supercells: 2 s on 4 vCPUs (AMD EPYC).", "r²SCAN+rVV10 single point, 39 runs: from 40 s (112 atoms, 1 k-point) to 6.0 min (112 atoms, 4 k-points) on 4 vCPUs, summing to 73 min.", "r²SCAN+rVV10 single point, 3 runs (140 atoms, 2×2×2 k-mesh): 5 s each on one H100 GPU, summing to 16 s.", "r²SCAN+rVV10 single point, 12 runs: from 16 s (140 atoms, 1 k-point) to 1.7 min (140 atoms, 2×2×2 k-mesh) on 16 vCPUs, summing to 9.7 min.", "r²SCAN DFPT permittivity and Born charges with their ground state (28 atoms, 60 k-points, further k-points of its own for the field's response): 2.8 min on 16 vCPUs (Intel Xeon 6975P-C).", "phono3py and FourPhonon, phonon Boltzmann transport with three-phonon scattering and randomly sampled four-phonon processes, after a fit of force constants to given forces (28 atoms, 195 three-phonon q-points): 7.9 min on 16 vCPUs (AMD EPYC).", "Together these used 10 vCPU-hours and 16 s of an H100."]}}